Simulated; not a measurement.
{"material": "amorphous Hf₅₃Y₃₃Zr₁₄ oxide", "family": "amorphous high-κ oxides", "design": {"base": "Hf", "second": "Zr", "second_percent": 14, "third": "Y", "third_percent": 33, "fourth": null, "fourth_percent": 0, "nitrogen": 0}, "nominal_atomic_percent": {"Hf": 18.69, "O": 64.73, "Y": 11.64, "Zr": 4.94}, "method": "One cell of this glass, which learned potentials quenched from the melt and DFT then relaxed. One cell's values scatter about the glass's. Springs kept the hot anions from pairing. So fast a quench leaves more disorder than a real glass has, and the composition may really crystallise or unmix. VASP then calculated the cells in r²SCAN+rVV10 at one k-point, without spin. A cell counts as relaxed if no force is over 0.15 eV/Å. A learned potential proposes how the ions follow a strain or a field, and directions in which it slides are pinned. That can leave one cell's modulus a fifth too high. The moduli are Voigt's averages, an upper bound. Neighbours are counted within 1.32 times the cation's usual distance to its three nearest anions, and their means are over the cations. The mean bond length averages each kind of bond's median. The formation energy is from the elements' crystals and molecules, whose runs had their own cutoff and k-meshes, with no correction. The electrons' responses are plain r²SCAN's. The spectrum is of independent electrons on a finer mesh, with the empty bands raised by HSE06's shift. Tauc's line is fitted where α is 30,000 to 200,000 per cm, and no gap is given where it ends well below the cells' lowest transitions. The index is at 633 nm, from ε∞ in a finite field, with that spectrum's dispersion.", "check_against_measurements": {"summary": "Against measurements on dense films and bulk glasses of oxides and oxynitrides, this method's mean error, and its root-mean-square error in a change, were: density 1% low and 5% (45 cases); Young's modulus 18% low and 21% (29 cases); index 1% high and 3% (34 cases); dielectric constant κ 3% low and 37% (76 cases); Tauc gap 13% low and 23% (31 cases, and 1 with no value). Over amorphous materials of all sorts, they were 1% high and 2% for 50 bond lengths, and 1% high and 13% for 53 coordination numbers. No formation energy or thermal conductivity was compared.", "properties": {"density": {"bar": "met", "least_change_taken_as_resolved": "12%"}, "Young's modulus": {"bar": "missed, with an error in a change of 21% (23% among films), against a bar of 11% and 64% for predicting no change", "least_change_taken_as_resolved": "26%"}, "refractive index": {"bar": "missed, with an error in a change of 4.1% among films, against a bar of 3.5% and 19% for predicting no change", "least_change_taken_as_resolved": "7%"}, "dielectric constant κ": {"bar": "missed, with an error in a change of 37% (45% among films), against a bar of 15% and 90% for predicting no change", "least_change_taken_as_resolved": "57%"}, "Tauc gap": {"bar": "missed, with an error in a change of 23%, against a bar of 9% and 39% for predicting no change", "least_change_taken_as_resolved": "26%"}, "mean bond length": {"bar": "missed, with an error in a change of 2.7% among films, against a bar of 2% and 22% for predicting no change", "least_change_taken_as_resolved": "4%"}, "mean coordination number": {"bar": "missed, with an error in a change of 13% (15% among films), against a bar of 10% and 69% for predicting no change", "least_change_taken_as_resolved": "17%"}}}, "atoms_in_the_cell": {"Hf": 19, "O": 66, "Y": 12, "Zr": 5}, "density_g_per_cm3": 7.795, "youngs_modulus_gpa": 129.438, "mean_coordination": 6.611, "mean_bond_length_angstrom": 2.193, "formation_energy_ev_per_atom": -3.784, "bulk_modulus_gpa": 130.772, "shear_modulus_gpa": 48.477, "failures": [], "structure_from_the_learned_potential": {"cubic_cell_side_angstrom": 10.857, "positions_angstrom": {"Hf": [[7.896, 5.544, 4.26], [3.633, 0.587, 4.471], [0.73, 0.58, 1.254], [6.429, 3.479, 9.618], [9.16, 0.697, 4.043], [6.188, 0.328, 2.604], [8.79, 5.33, 0.564], [3.398, 3.785, 4.06], [4.961, 7.635, 4.645], [8.651, 1.548, 7.66], [3.513, 8.746, 9.109], [1.176, 8.894, 3.809], [6.367, 3.609, 2.071], [0.722, 2.122, 9.251], [2.514, 5.902, 6.591], [0.587, 7.854, 7.65], [2.995, 6.419, 2.249], [1.012, 3.94, 1.015], [3.758, 9.265, 1.457]], "O": [[7.896, 1.12, 9.659], [7.431, 5.356, 6.211], [1.044, 7.281, 2.483], [7.826, 3.431, 0.42], [4.788, 2.027, 9.374], [2.833, 4.38, 7.805], [2.057, 5.708, 0.473], [9.632, 4.421, 4.682], [1.984, 4.643, 2.75], [6.094, 1.286, 0.764], [8.063, 10.302, 7.347], [10.306, 5.454, 10.069], [2.398, 6.932, 8.437], [8.378, 1.886, 5.664], [8.798, 7.403, 0.893], [6.505, 8.314, 6.271], [7.065, 9.326, 10.06], [5.711, 1.03, 4.533], [3.353, 8.218, 3.242], [8.105, 10.648, 2.112], [10.469, 2.589, 0.074], [7.759, 10.045, 4.66], [1.775, 4.602, 5.242], [10.532, 9.189, 6.476], [7.389, 5.403, 2.084], [6.724, 7.232, 3.843], [1.741, 0.749, 10.354], [4.084, 0.264, 2.383], [6.338, 1.358, 7.439], [4.093, 5.78, 3.817], [7.817, 3.405, 8.1], [1.756, 9.943, 2.07], [5.072, 9.831, 8.079], [2.493, 8.422, 10.856], [2.176, 3.385, 10.191], [5.898, 9.221, 1.943], [4.329, 10.196, 10.528], [1.511, 7.387, 5.28], [10.199, 9.691, 3.553], [2.081, 9.309, 7.846], [10.119, 1.508, 2.435], [4.464, 7.131, 1.139], [0.315, 5.929, 7.112], [4.426, 3.45, 5.811], [7.562, 2.054, 2.727], [7.398, 5.648, 9.783], [3.87, 0.771, 6.484], [6.506, 4.106, 4.036], [4.377, 6.702, 6.349], [4.728, 9.6, 4.906], [10.699, 1.001, 5.271], [2.115, 10.218, 4.867], [10.27, 3.084, 7.771], [10.729, 8.325, 9.395], [2.362, 2.13, 4.535], [1.843, 2.234, 1.719], [10.322, 5.033, 1.869], [4.925, 7.239, 9.351], [4.489, 2.953, 2.578], [5.33, 4.451, 8.291], [1.833, 2.014, 7.528], [9.935, 10.748, 0.292], [5.139, 4.099, 0.28], [8.703, 7.396, 7.683], [9.262, 7.222, 4.455], [10.383, 0.593, 8.378]], "Y": [[6.4, 7.508, 0.225], [3.537, 5.291, 9.692], [3.745, 1.934, 0.571], [6.274, 6.599, 7.685], [8.312, 8.583, 2.783], [1.235, 0.046, 6.716], [0.483, 7.266, 0.278], [9.111, 9.743, 9.367], [6.605, 3.21, 5.999], [0.282, 3.043, 5.732], [0.279, 5.812, 4.03], [9.318, 5.177, 8.076]], "Zr": [[5.986, 0.117, 9.499], [8.604, 8.587, 6.071], [8.627, 1.458, 0.886], [3.825, 2.554, 7.532], [6.025, 10.471, 6.26]]}}, "structure_relaxed_by_dft": {"cubic_cell_side_angstrom": 10.835, "positions_angstrom": {"Hf": [[7.875, 5.536, 4.248], [3.62, 0.607, 4.456], [0.72, 0.57, 1.263], [6.426, 3.491, 9.602], [9.138, 0.717, 4.036], [6.179, 0.326, 2.618], [8.778, 5.311, 0.554], [3.408, 3.793, 4.048], [4.952, 7.632, 4.63], [8.643, 1.536, 7.644], [3.504, 8.737, 9.087], [1.175, 8.876, 3.799], [6.353, 3.588, 2.066], [0.721, 2.109, 9.238], [2.517, 5.886, 6.582], [0.585, 7.835, 7.604], [2.985, 6.405, 2.236], [1.009, 3.919, 1.018], [3.76, 9.244, 1.456]], "O": [[7.879, 1.116, 9.635], [7.401, 5.349, 6.197], [1.038, 7.262, 2.475], [7.815, 3.419, 0.426], [4.777, 2.024, 9.367], [2.817, 4.368, 7.799], [2.053, 5.687, 0.475], [9.604, 4.41, 4.692], [1.989, 4.628, 2.737], [6.088, 1.295, 0.779], [8.037, 10.28, 7.331], [10.291, 5.423, 10.039], [2.397, 6.927, 8.409], [8.335, 1.861, 5.657], [8.784, 7.386, 0.869], [6.476, 8.305, 6.243], [7.039, 9.298, 10.029], [5.695, 1.05, 4.538], [3.336, 8.196, 3.239], [8.089, 10.624, 2.091], [10.445, 2.57, 0.077], [7.735, 10.038, 4.632], [1.788, 4.617, 5.21], [10.504, 9.183, 6.442], [7.392, 5.384, 2.087], [6.715, 7.222, 3.833], [1.743, 0.735, 10.348], [4.079, 0.259, 2.387], [6.308, 1.358, 7.444], [4.098, 5.772, 3.806], [7.802, 3.392, 8.079], [1.763, 9.912, 2.057], [5.048, 9.801, 8.061], [2.496, 8.387, 0.01], [2.165, 3.369, 10.179], [5.894, 9.194, 1.953], [4.318, 10.185, 10.513], [1.504, 7.386, 5.287], [10.184, 9.695, 3.529], [2.063, 9.296, 7.836], [10.089, 1.522, 2.424], [4.468, 7.118, 1.142], [0.327, 5.892, 7.088], [4.41, 3.451, 5.801], [7.545, 2.036, 2.746], [7.375, 5.612, 9.76], [3.864, 0.766, 6.475], [6.478, 4.096, 4.024], [4.368, 6.699, 6.334], [4.717, 9.599, 4.87], [10.673, 1.031, 5.273], [2.111, 10.214, 4.838], [10.249, 3.064, 7.775], [10.708, 8.295, 9.359], [2.348, 2.148, 4.551], [1.833, 2.214, 1.732], [10.305, 5.021, 1.869], [4.908, 7.221, 9.332], [4.48, 2.919, 2.577], [5.314, 4.438, 8.268], [1.833, 2.017, 7.519], [9.917, 10.708, 0.287], [5.134, 4.107, 0.291], [8.691, 7.386, 7.656], [9.246, 7.211, 4.432], [10.368, 0.575, 8.367]], "Y": [[6.391, 7.479, 0.217], [3.532, 5.28, 9.685], [3.73, 1.903, 0.574], [6.249, 6.591, 7.661], [8.294, 8.57, 2.76], [1.234, 0.051, 6.694], [0.481, 7.252, 0.267], [9.094, 9.703, 9.351], [6.591, 3.197, 5.981], [0.334, 3.056, 5.757], [0.267, 5.796, 4.013], [9.294, 5.161, 8.036]], "Zr": [[5.972, 0.123, 9.471], [8.574, 8.586, 6.05], [8.607, 1.445, 0.879], [3.829, 2.551, 7.53], [5.997, 10.459, 6.243]]}}, "run_times": ["melt and quench on the learned potential PET-MAD-S 1.6 (with VASP's single points, to correct its pressure), 6 runs (102 atoms): 5,799 to 9,029 s each on 4 vCPUs (AMD EPYC, Intel Xeon).", "r²SCAN+rVV10 relaxation in VASP, 6 runs (102 atoms): 537 to 3,599 s each on 16 vCPUs (AMD EPYC).", "r²SCAN response to a field in VASP, 4 runs (102 atoms): 1,425 to 3,639 s each on 16 vCPUs (AMD EPYC, Intel Xeon).", "r²SCAN+rVV10 force constants in VASP, 4 runs (102 atoms): 783 to 1,327 s each on 16 vCPUs (AMD EPYC).", "r²SCAN+rVV10 elastic constants in VASP, 6 runs (102 atoms): 999 to 1,491 s each on 16 vCPUs (AMD EPYC, Intel Xeon).", "HSE06 levels in VASP, 4 runs (102 atoms): 230 to 471 s each on 16 vCPUs (AMD EPYC, Intel Xeon).", "r²SCAN optical spectrum in VASP, 4 runs (102 atoms): 674 to 2,256 s each on 16 vCPUs (AMD EPYC, Intel Xeon)."]}